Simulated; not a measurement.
{"material": "amorphous Al₀.₇Si₀.₃O₁.₂N₀.₃ on monolayer WSe₂", "family": "amorphous insulators on monolayer channels", "design": {"channel": "WSe2", "host": "Al", "guest": "Si", "share": 0.3, "nitrogen": 0.2}, "what": "one periodic stack of amorphous Al₀.₇Si₀.₃O₁.₂N₀.₃ and monolayer WSe₂, with two interfaces", "formula": "Al42W12H8N18O76Se24Si18", "method": "A stack is periodic, with one perfect trigonal prismatic sheet of 12 formula units between the two faces of a film of the insulator. The film was melted and quenched alone by the learned potential PET-MAD, with every mass set to 25 u, and four hydrogens on each face, which extra anions balance (two H₂O in an oxide). Restraints kept it within 21 Å, the anions apart, and each hydrogen on an anion near its face. That potential, with D3's dispersion, laid the sheet on the film and set the stack's height. Then r²SCAN+rVV10 relaxed its atoms for up to about eight steps at Γ, and r²SCAN at one other k-point lined up the sheet and the film's middle by the potentials at their atoms. The insulator's edges are medians over 6 cells of the glass alone, which PET-MAD quenched and r²SCAN relaxed. They are from PBE0 with 1/ε∞ of exact exchange, in one snapshot of PET-MAD's zero-point and 300 K vibrations. The sheet is cut from the 2H crystal, as r²SCAN+rVV10 relaxes that. Its edges are the free sheet's in HSE06, each moved as spin–orbit coupling moves r²SCAN's. The code is our DFT code, but for the crystal, the spin–orbit shifts and the glass's ε∞, which are VASP's.", "check_against_measurements": {"summary": "This method failed its check, against 20 barriers for holes by photoemission on MoS₂ and WS₂ of one or more layers. A change of insulator was 1.31 eV off (root mean square), where 0.5 was allowed and predicting no change gives 1.28. The values were 1.0 eV off, and the worst, one each of TiO₂ and ZnO, 2.5 eV. Three changes of channel on silica were 0.95 eV off, against 0.57. Six conduction edges by internal photoemission were from 0.4 eV too low to 1.4 eV too high. These figures are from before hydrogen was tethered to the anions in the melt. The channel's gap, which the barrier for electrons subtracts, is unchecked, as are the density, the permittivity and the bonds.", "properties": {}}, "caveats": ["The barriers rest on the dipoles of the film's faces, which the potential and the assumed amount of hydrogen set, and the standard errors leave that out. The potential feels no long-range field, and nothing keeps a film unpolarised. So a stack's barriers are for the film's middle, between faces whose own can differ by 2 eV. An insulator that is grown on a sheet may meet it quite differently, and its screening of the sheet's gap isn't included.", "A stack has a gap if r²SCAN gives it over 0.3 eV at its one k-point. The others are averaged in, and the mean is unsound if they are the majority.", "By our own rule, a cell is partly crystallised if its cations' strongest Bragg peak is over half a perfect crystal's. Glassy ones have 0.15 to 0.4 of it, and some lie between.", "The hybrid's gaps of these glasses can miss those of real films by about 2 eV either way. Silica's is 9.9 eV against a measured 8.9 (Afanas'ev and Stesmans, 2000).", "The quick quench leaves defects in some films, such as molecules of water, or silicon with under four anions."], "this_stack": {"electron_barrier_ev": 1.363, "hole_barrier_ev": 3.343, "r2scan_gap_at_one_k_point_ev": 2.012}, "mean_of_all_stacks": {"electron_barrier_ev": 1.328, "hole_barrier_ev": 3.376, "percent_with_a_gap": 93.75}, "partly_crystallised": false, "strongest_bragg_peak_of_the_cations": 0.292, "closest_pair_across_without_hydrogen": {"atoms": "Se–O", "angstrom": 3.19}, "hydrogens_on_no_anion": 0, "oxygens_with_two_or_more_hydrogens": 1, "silicons_with_under_four_anions": 0, "quench_ps": 13.8, "structure_from_learned_potential": {"lattice_angstrom": [[11.424, 0.0, 0.0], [-5.712, 9.894, 0.0], [0.0, 0.0, 27.186]], "sites_fractional": [["W", 0.1739, 0.6701, 0.0584], ["Se", 0.8407, 0.3372, 0.9973], ["Se", 0.8413, 0.3388, 0.1189], ["W", 0.3413, 0.004, 0.059], ["Se", 0.0074, 0.6708, 0.9974], ["Se", 0.0073, 0.6697, 0.1197], ["W", 0.1741, 0.1707, 0.0588], ["Se", 0.8409, 0.8373, 0.9977], ["Se", 0.8405, 0.8368, 0.1202], ["W", 0.3418, 0.5038, 0.0585], ["Se", 0.0075, 0.17, 0.9976], ["Se", 0.008, 0.1717, 0.1199], ["W", 0.5089, 0.8369, 0.0593], ["Se", 0.1749, 0.5038, 0.9974], ["Se", 0.1747, 0.5041, 0.1189], ["W", 0.5073, 0.3373, 0.0585], ["Se", 0.1737, 0.0029, 0.9981], ["Se", 0.1743, 0.0038, 0.12], ["W", 0.6741, 0.6703, 0.0588], ["Se", 0.3404, 0.3366, 0.9972], ["Se", 0.3409, 0.3373, 0.1199], ["W", 0.8413, 0.0039, 0.0591], ["Se", 0.5084, 0.671, 0.9974], ["Se", 0.5075, 0.6698, 0.1202], ["W", 0.6742, 0.1709, 0.0586], ["Se", 0.3425, 0.8365, 0.9983], ["Se", 0.3405, 0.8366, 0.1199], ["W", 0.8402, 0.5044, 0.0582], ["Se", 0.5073, 0.1699, 0.9975], ["Se", 0.5077, 0.1709, 0.1198], ["W", 0.0066, 0.8365, 0.059], ["Se", 0.6737, 0.5039, 0.997], ["Se", 0.6739, 0.5035, 0.1198], ["W", 0.0078, 0.3373, 0.0583], ["Se", 0.6749, 0.0039, 0.9979], ["Se", 0.6748, 0.005, 0.1202], ["O", 0.2403, 0.1865, 0.4472], ["Al", 0.2884, 0.167, 0.6197], ["O", 0.1877, 0.0075, 0.2904], ["O", 0.4379, 0.2781, 0.5583], ["Al", 0.5987, 0.3896, 0.7199], ["Al", 0.1479, 0.0146, 0.4182], ["N", 0.1339, 0.7695, 0.8154], ["Si", 0.2854, 0.7216, 0.4366], ["O", 0.835, 0.594, 0.6709], ["O", 0.0058, 0.5964, 0.3645], ["O", 0.8276, 0.7915, 0.4763], ["Al", 0.6633, 0.0523, 0.5854], ["O", 0.6928, 0.789, 0.5806], ["O", 0.5996, 0.074, 0.4378], ["O", 0.4315, 0.8661, 0.2863], ["Al", 0.1121, 0.3948, 0.2881], ["O", 0.3189, 0.043, 0.8158], ["O", 0.2878, 0.6983, 0.7601], ["O", 0.5063, 0.532, 0.5943], ["O", 0.3802, 0.0732, 0.6309], ["O", 0.1101, 0.4477, 0.2274], ["O", 0.7876, 0.032, 0.6142], ["Al", 0.1759, 0.7622, 0.7486], ["Si", 0.9088, 0.4373, 0.3615], ["O", 0.5474, 0.4366, 0.3275], ["Al", 0.9949, 0.6835, 0.4147], ["O", 0.7961, 0.0895, 0.7229], ["O", 0.8638, 0.4101, 0.6322], ["N", 0.2893, 0.3287, 0.6211], ["Al", 0.9103, 0.4774, 0.6945], ["Al", 0.6792, 0.7369, 0.4446], ["Si", 0.1816, 0.2733, 0.7811], ["O", 0.5674, 0.928, 0.3573], ["O", 0.8665, 0.2496, 0.2266], ["O", 0.1217, 0.6198, 0.894], ["O", 0.6963, 0.0838, 0.2848], ["Al", 0.8675, 0.1854, 0.2964], ["Si", 0.1559, 0.0025, 0.7164], ["N", 0.4952, 0.4703, 0.7132], ["Al", 0.9437, 0.7668, 0.6727], ["Al", 0.7402, 0.469, 0.6235], ["O", 0.2188, 0.1434, 0.7495], ["Al", 0.267, 0.2909, 0.3971], ["O", 0.1561, 0.058, 0.6613], ["Al", 0.1278, 0.4981, 0.7512], ["O", 0.2656, 0.1979, 0.3441], ["O", 0.769, 0.4225, 0.7371], ["Al", 0.2557, 0.9003, 0.4887], ["O", 0.4139, 0.7924, 0.8418], ["O", 0.144, 0.4884, 0.6121], ["Al", 0.0465, 0.9365, 0.602], ["Si", 0.1873, 0.925, 0.8416], ["Al", 0.1629, 0.3566, 0.5778], ["O", 0.2624, 0.5755, 0.4547], ["Al", 0.5441, 0.2309, 0.5253], ["N", 0.2425, 0.4255, 0.7539], ["O", 0.2863, 0.2791, 0.823], ["O", 0.5471, 0.2939, 0.7799], ["O", 0.7348, 0.0745, 0.524], ["O", 0.017, 0.864, 0.7281], ["O", 0.8438, 0.1328, 0.3733], ["O", 0.1854, 0.0817, 0.5692], ["O", 0.0521, 0.4833, 0.8095], ["Al", 0.5737, 0.9593, 0.487], ["O", 0.3272, 0.7808, 0.6285], ["O", 0.237, 0.5213, 0.322], ["Si", 0.3609, 0.7875, 0.5667], ["O", 0.9904, 0.3128, 0.8979], ["Al", 0.6528, 0.639, 0.5533], ["Al", 0.2514, 0.1243, 0.5058], ["O", 0.5314, 0.2852, 0.4082], ["O", 0.1241, 0.3258, 0.3963], ["O", 0.9338, 0.3671, 0.3137], ["O", 0.7516, 0.4048, 0.3666], ["O", 0.0714, 0.9584, 0.858], ["Al", 0.4457, 0.7587, 0.3313], ["N", 0.3865, 0.4677, 0.3997], ["Al", 0.699, 0.9798, 0.3993], ["Si", 0.893, 0.2159, 0.7538], ["N", 0.0987, 0.6095, 0.704], ["O", 0.558, 0.6246, 0.4963], ["Si", 0.7543, 0.8808, 0.6282], ["O", 0.9346, 0.9257, 0.3081], ["Al", 0.9723, 0.3163, 0.8364], ["O", 0.3634, 0.5839, 0.6806], ["N", 0.9851, 0.2755, 0.5584], ["O", 0.2325, 0.8078, 0.5471], ["Si", 0.5501, 0.1705, 0.6357], ["O", 0.3867, 0.8496, 0.4704], ["O", 0.9771, 0.5489, 0.548], ["Al", 0.468, 0.1144, 0.4282], ["Si", 0.9152, 0.8996, 0.3656], ["N", 0.8249, 0.486, 0.8446], ["Al", 0.2689, 0.8969, 0.6499], ["O", 0.3593, 0.6588, 0.5462], ["O", 0.8579, 0.5692, 0.4528], ["O", 0.2626, 0.903, 0.8933], ["Al", 0.6393, 0.9691, 0.702], ["Al", 0.3235, 0.0798, 0.3333], ["N", 0.7272, 0.5331, 0.5649], ["O", 0.6136, 0.1857, 0.5785], ["Al", 0.6877, 0.4414, 0.4273], ["Al", 0.2287, 0.6114, 0.6585], ["Si", 0.9029, 0.1389, 0.5205], ["O", 0.299, 0.0122, 0.3954], ["O", 0.9479, 0.0236, 0.5272], ["Si", 0.5488, 0.0121, 0.3088], ["N", 0.288, 0.3932, 0.527], ["Al", 0.9752, 0.4174, 0.5857], ["O", 0.3247, 0.7096, 0.3812], ["O", 0.6507, 0.8371, 0.6741], ["Al", 0.0882, 0.0959, 0.3127], ["N", 0.1191, 0.9485, 0.4807], ["O", 0.7705, 0.8609, 0.3894], ["O", 0.2584, 0.93, 0.7155], ["Si", 0.4058, 0.5374, 0.7378], ["Al", 0.4271, 0.4808, 0.6533], ["Si", 0.5257, 0.5371, 0.3639], ["N", 0.5, 0.1304, 0.3223], ["O", 0.6523, 0.5832, 0.4075], ["Al", 0.0086, 0.5897, 0.8448], ["O", 0.5291, 0.9108, 0.7524], ["Al", 0.0541, 0.7234, 0.5707], ["N", 0.0149, 0.2148, 0.7921], ["O", 0.9666, 0.3576, 0.7216], ["N", 0.0942, 0.8087, 0.6323], ["O", 0.9332, 0.3725, 0.4115], ["O", 0.6762, 0.3587, 0.489], ["N", 0.9648, 0.8069, 0.5551], ["Al", 0.7353, 0.3589, 0.7976], ["Al", 0.3711, 0.2034, 0.7957], ["O", 0.1549, 0.7424, 0.4461], ["O", 0.9326, 0.1742, 0.4623], ["N", 0.3976, 0.0886, 0.4933], ["Si", 0.3924, 0.3894, 0.5681], ["O", 0.0377, 0.0525, 0.384], ["Al", 0.8198, 0.5136, 0.5156], ["Al", 0.2581, 0.5118, 0.3852], ["N", 0.0402, 0.2134, 0.2914], ["O", 0.5071, 0.9223, 0.5554], ["Al", 0.2585, 0.7513, 0.8658], ["O", 0.8962, 0.8798, 0.6431], ["O", 0.6286, 0.8652, 0.4525], ["N", 0.5899, 0.3217, 0.6572], ["O", 0.4874, 0.664, 0.7747], ["O", 0.5913, 0.0581, 0.6543], ["O", 0.8119, 0.2504, 0.8003], ["Al", 0.376, 0.5594, 0.4976], ["O", 0.5321, 0.6688, 0.3379], ["Si", 0.9617, 0.2467, 0.41], ["Si", 0.4408, 0.7768, 0.7841], ["O", 0.9932, 0.8249, 0.3912], ["Si", 0.9596, 0.8904, 0.5068], ["Al", 0.5801, 0.3082, 0.3433], ["H", 0.9583, 0.3248, 0.2171], ["H", 0.1414, 0.5419, 0.2225], ["H", 0.1312, 0.9149, 0.2806], ["H", 0.8369, 0.1764, 0.2035], ["H", 0.2216, 0.8971, 0.9252], ["H", 0.0929, 0.0515, 0.8587], ["H", 0.0377, 0.4023, 0.9121], ["H", 0.7727, 0.5049, 0.8705]]}, "structure_after_r2scan": {"lattice_angstrom": [[11.424, 0.0, 0.0], [-5.712, 9.894, 0.0], [0.0, 0.0, 27.186]], "sites_fractional": [["W", 0.2536, 0.7387, 0.0583], ["Se", 0.9194, 0.4064, 0.9972], ["Se", 0.9201, 0.4066, 0.1191], ["W", 0.4197, 0.0716, 0.0585], ["Se", 0.0866, 0.741, 0.9976], ["Se", 0.0867, 0.7386, 0.1199], ["W", 0.2528, 0.2388, 0.0591], ["Se", 0.9201, 0.9057, 0.9973], ["Se", 0.9195, 0.9056, 0.1203], ["W", 0.4201, 0.5722, 0.0587], ["Se", 0.0874, 0.2382, 0.9972], ["Se", 0.0865, 0.2396, 0.1205], ["W", 0.5862, 0.9045, 0.0585], ["Se", 0.254, 0.5719, 0.9968], ["Se", 0.2531, 0.5721, 0.1198], ["W", 0.5862, 0.4047, 0.0586], ["Se", 0.2529, 0.073, 0.9975], ["Se", 0.2538, 0.0723, 0.1204], ["W", 0.7529, 0.7388, 0.0587], ["Se", 0.4192, 0.4049, 0.9974], ["Se", 0.4201, 0.4057, 0.1203], ["W", 0.921, 0.0727, 0.0586], ["Se", 0.5865, 0.7384, 0.997], ["Se", 0.5864, 0.7385, 0.1202], ["W", 0.7529, 0.2391, 0.0581], ["Se", 0.4208, 0.9052, 0.997], ["Se", 0.4196, 0.9047, 0.12], ["W", 0.9193, 0.5728, 0.0583], ["Se", 0.5859, 0.2383, 0.9969], ["Se", 0.5864, 0.2381, 0.12], ["W", 0.0865, 0.9064, 0.0591], ["Se", 0.7521, 0.5719, 0.997], ["Se", 0.7529, 0.5718, 0.12], ["W", 0.0868, 0.4053, 0.0583], ["Se", 0.7539, 0.0721, 0.997], ["Se", 0.753, 0.0718, 0.1193], ["O", 0.218, 0.1705, 0.4467], ["Al", 0.2745, 0.154, 0.6188], ["O", 0.1668, 0.9927, 0.2897], ["O", 0.4224, 0.2631, 0.5618], ["Al", 0.5828, 0.3737, 0.7206], ["Al", 0.1278, 0.9989, 0.4172], ["N", 0.1197, 0.7522, 0.8165], ["Si", 0.2669, 0.707, 0.4364], ["O", 0.8171, 0.5792, 0.6716], ["O", 0.9872, 0.582, 0.3637], ["O", 0.806, 0.7738, 0.4777], ["Al", 0.6467, 0.0373, 0.585], ["O", 0.6779, 0.7753, 0.5804], ["O", 0.5791, 0.0604, 0.4384], ["O", 0.4147, 0.8528, 0.2857], ["Al", 0.0975, 0.3814, 0.286], ["O", 0.3011, 0.026, 0.8192], ["O", 0.2724, 0.6818, 0.7608], ["O", 0.4902, 0.5189, 0.5946], ["O", 0.3642, 0.0578, 0.6309], ["O", 0.0918, 0.437, 0.2261], ["O", 0.7709, 0.0176, 0.6139], ["Al", 0.1603, 0.7458, 0.7498], ["Si", 0.8907, 0.4223, 0.3606], ["O", 0.5297, 0.423, 0.3269], ["Al", 0.976, 0.668, 0.4141], ["O", 0.7801, 0.0746, 0.7224], ["O", 0.8479, 0.3964, 0.6326], ["N", 0.2732, 0.3151, 0.6212], ["Al", 0.8944, 0.4618, 0.6951], ["Al", 0.6598, 0.7212, 0.4445], ["Si", 0.167, 0.2578, 0.7819], ["O", 0.5495, 0.915, 0.357], ["O", 0.8453, 0.2498, 0.2251], ["O", 0.1075, 0.6019, 0.8949], ["O", 0.6786, 0.0704, 0.2842], ["Al", 0.8504, 0.1779, 0.2892], ["Si", 0.1409, 0.9874, 0.7164], ["N", 0.481, 0.4563, 0.7132], ["Al", 0.9265, 0.752, 0.6734], ["Al", 0.7233, 0.4548, 0.6239], ["O", 0.2049, 0.1271, 0.75], ["Al", 0.2472, 0.2757, 0.3966], ["O", 0.1429, 0.0434, 0.6612], ["Al", 0.1128, 0.482, 0.7522], ["O", 0.2449, 0.1825, 0.3436], ["O", 0.7532, 0.4064, 0.7377], ["Al", 0.2369, 0.8855, 0.4883], ["O", 0.4006, 0.7768, 0.842], ["O", 0.1274, 0.474, 0.6127], ["Al", 0.0313, 0.9222, 0.6023], ["Si", 0.1707, 0.9048, 0.8445], ["Al", 0.1466, 0.3414, 0.5787], ["O", 0.2442, 0.5608, 0.4542], ["Al", 0.5242, 0.216, 0.5257], ["N", 0.2284, 0.4105, 0.755], ["O", 0.2717, 0.2637, 0.8235], ["O", 0.53, 0.2758, 0.7803], ["O", 0.7186, 0.0608, 0.5237], ["O", 0.0016, 0.8498, 0.7284], ["O", 0.8247, 0.1156, 0.3764], ["O", 0.168, 0.0671, 0.569], ["O", 0.0366, 0.4657, 0.8104], ["Al", 0.5563, 0.9457, 0.4866], ["O", 0.31, 0.7657, 0.6285], ["O", 0.2198, 0.507, 0.3213], ["Si", 0.3429, 0.7725, 0.5665], ["O", 0.9704, 0.2873, 0.8978], ["Al", 0.6364, 0.6252, 0.5528], ["Al", 0.2279, 0.1066, 0.5049], ["O", 0.5124, 0.2704, 0.4076], ["O", 0.1051, 0.3108, 0.3951], ["O", 0.9165, 0.3529, 0.3131], ["O", 0.7331, 0.3891, 0.3663], ["O", 0.0511, 0.9317, 0.8614], ["Al", 0.4279, 0.7458, 0.3309], ["N", 0.3678, 0.4522, 0.3994], ["Al", 0.6813, 0.9638, 0.3987], ["Si", 0.878, 0.2005, 0.7535], ["N", 0.0824, 0.5941, 0.7051], ["O", 0.5388, 0.6094, 0.4963], ["Si", 0.7387, 0.8668, 0.6281], ["O", 0.9125, 0.9101, 0.3073], ["Al", 0.9553, 0.2974, 0.8365], ["O", 0.3471, 0.5685, 0.6813], ["N", 0.9685, 0.2603, 0.56], ["O", 0.2151, 0.7936, 0.547], ["Si", 0.5341, 0.1553, 0.6359], ["O", 0.368, 0.8353, 0.4703], ["O", 0.9597, 0.5338, 0.5479], ["Al", 0.4481, 0.1001, 0.4279], ["Si", 0.8949, 0.8833, 0.3647], ["N", 0.8091, 0.4678, 0.8452], ["Al", 0.2525, 0.8824, 0.65], ["O", 0.34, 0.6432, 0.5461], ["O", 0.8398, 0.5536, 0.4526], ["O", 0.2461, 0.8799, 0.8957], ["Al", 0.6228, 0.9537, 0.702], ["Al", 0.3035, 0.0652, 0.3321], ["N", 0.7102, 0.5184, 0.565], ["O", 0.5964, 0.1705, 0.5784], ["Al", 0.669, 0.4261, 0.427], ["Al", 0.2126, 0.5963, 0.6592], ["Si", 0.8873, 0.1263, 0.5211], ["O", 0.2801, 0.9984, 0.3946], ["O", 0.9298, 0.0089, 0.5267], ["Si", 0.531, 0.9994, 0.3084], ["N", 0.2713, 0.3776, 0.5272], ["Al", 0.959, 0.4029, 0.5861], ["O", 0.307, 0.6961, 0.3809], ["O", 0.6348, 0.8224, 0.6739], ["Al", 0.0657, 0.0812, 0.3113], ["N", 0.0988, 0.9316, 0.4798], ["O", 0.751, 0.8437, 0.3895], ["O", 0.2429, 0.9143, 0.716], ["Si", 0.3911, 0.522, 0.7383], ["Al", 0.4111, 0.4661, 0.6537], ["Si", 0.5071, 0.5225, 0.3636], ["N", 0.4807, 0.1167, 0.3213], ["O", 0.6334, 0.5675, 0.4076], ["Al", 0.9929, 0.5705, 0.8465], ["O", 0.5125, 0.895, 0.7522], ["Al", 0.0365, 0.7078, 0.571], ["N", 0.9999, 0.1993, 0.7914], ["O", 0.9521, 0.3425, 0.7215], ["N", 0.0767, 0.7931, 0.6328], ["O", 0.9157, 0.3595, 0.411], ["O", 0.6563, 0.3436, 0.4891], ["N", 0.9493, 0.7934, 0.5553], ["Al", 0.7188, 0.3414, 0.7981], ["Al", 0.3547, 0.1852, 0.7974], ["O", 0.1361, 0.7275, 0.4455], ["O", 0.9236, 0.1693, 0.4641], ["N", 0.3768, 0.0753, 0.4934], ["Si", 0.3764, 0.3756, 0.5686], ["O", 0.0171, 0.036, 0.3829], ["Al", 0.8014, 0.4975, 0.5153], ["Al", 0.2401, 0.4969, 0.3842], ["N", 0.0196, 0.1985, 0.2874], ["O", 0.4897, 0.9071, 0.5552], ["Al", 0.2447, 0.7317, 0.8663], ["O", 0.8811, 0.8672, 0.6435], ["O", 0.6096, 0.8505, 0.4521], ["N", 0.5743, 0.306, 0.658], ["O", 0.4737, 0.6495, 0.7748], ["O", 0.574, 0.0419, 0.6543], ["O", 0.7966, 0.234, 0.7999], ["Al", 0.3566, 0.5434, 0.4976], ["O", 0.5136, 0.6549, 0.3379], ["Si", 0.9434, 0.233, 0.4104], ["Si", 0.426, 0.7611, 0.7843], ["O", 0.9727, 0.8088, 0.3907], ["Si", 0.9403, 0.8745, 0.507], ["Al", 0.5619, 0.2939, 0.3427], ["H", 0.9376, 0.3255, 0.2154], ["H", 0.1252, 0.5318, 0.2213], ["H", 0.1138, 0.902, 0.2775], ["H", 0.8079, 0.1839, 0.1988], ["H", 0.1959, 0.8513, 0.9267], ["H", 0.0687, 0.0216, 0.8686], ["H", 0.013, 0.3743, 0.914], ["H", 0.7562, 0.4931, 0.8686]]}, "definitions": "The barrier for holes is the channel's valence edge less the insulator's, and that for electrons is the insulator's conduction edge less the channel's. By our own rule, the glass's valence edge passes over one filled level for every 20 anions, which in oxides usually puts it 0.2 to 0.7 eV under the highest, and with nitrogen can put it further. Its conduction edge passes over up to as many empty levels that are spread over fewer than ten atoms.", "run_times": ["r²SCAN and HSE06 on the channel in our DFT code, 2 runs (3 to 12 atoms): 24 to 45 s each on 16 vCPUs (AMD EPYC, Intel Xeon).", "melt, quench and vibrations of the glass with PET-MAD, 6 runs (125 atoms): 2,406 to 3,298 s each on 4 vCPUs (AMD EPYC).", "r²SCAN relaxation of the glass in our DFT code, 6 runs (125 atoms): 117 to 375 s each on 16 vCPUs (AMD EPYC, Intel Xeon).", "levels of the glass in our DFT code, once with HSE06 and twice with dielectric-dependent PBE0, 6 runs (125 atoms): 243 to 320 s each on 16 vCPUs (AMD EPYC, Intel Xeon).", "melt and quench of the film with PET-MAD, 16 runs (162 atoms): 1,344 to 4,142 s each on 4 vCPUs (AMD EPYC, Intel Xeon).", "relaxation of the sheet on the film with PET-MAD and D3, 16 runs (198 atoms): 381 to 976 s each on 4 vCPUs (AMD EPYC).", "r²SCAN+rVV10 relaxation of the stack in our DFT code, 16 runs (198 atoms): 73 to 324 s each on 16 vCPUs (AMD EPYC, Intel Xeon)."]}